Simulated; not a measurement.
{"material": "amorphous Si₅₇Ge₄₃ oxide", "family": "silicate glasses and oxynitrides", "design": {"base": "Si", "second": "Ge", "second_percent": 43, "third": null, "third_percent": 0, "fourth": null, "fourth_percent": 0, "nitrogen": 0}, "nominal_atomic_percent": {"Ge": 14.33, "O": 66.67, "Si": 19.0}, "method": "The learned potential PET-MAD-S 1.6 cooled 6 melts of about 100 atoms (starting temperature 3900 to 4300 K) at 85 to 94 K/ps, with its pressure corrected to DFT's, to 45% of their starting temperature, and then to 300 K in a few ps. r²SCAN+rVV10 then relaxed each glass's atoms and volume at 0 K. Springs kept the hot anions from pairing. So fast a quench leaves more disorder than a real glass has, and the composition may really crystallise or unmix. VASP then calculated the cells in r²SCAN+rVV10 at one k-point, without spin. A cell counts as relaxed if no force is over 0.15 eV/Å. A learned potential proposes how the ions follow a strain or a field, and directions in which it slides are pinned. That can leave one cell's modulus a fifth too high. The moduli are Voigt's averages, an upper bound. Neighbours are counted within 1.32 times the cation's usual distance to its three nearest anions, and their means are over the cations. The mean bond length averages each kind of bond's median. The formation energy is from the elements' crystals and molecules, whose runs had their own cutoff and k-meshes, with no correction. The electrons' responses are plain r²SCAN's. The spectrum is of independent electrons on a finer mesh, with the empty bands raised by HSE06's shift. Tauc's line is fitted where α is 30,000 to 200,000 per cm, and no gap is given where it ends well below the cells' lowest transitions. The index is at 633 nm, from ε∞ in a finite field, with that spectrum's dispersion.", "check_against_measurements": {"summary": "Against measurements on dense films and bulk glasses of oxides and oxynitrides, this method's mean error, and its root-mean-square error in a change, were: density 1% low and 5% (45 cases); Young's modulus 18% low and 21% (29 cases); index 1% high and 3% (34 cases); dielectric constant κ 3% low and 37% (76 cases); Tauc gap 13% low and 23% (31 cases, and 1 with no value). Over amorphous materials of all sorts, they were 1% high and 2% for 50 bond lengths, and 1% high and 13% for 53 coordination numbers. No formation energy or thermal conductivity was compared.", "properties": {"density": {"bar": "met", "least_change_taken_as_resolved": "12%"}, "Young's modulus": {"bar": "missed, with an error in a change of 21% (23% among films), against a bar of 11% and 64% for predicting no change", "least_change_taken_as_resolved": "26%"}, "refractive index": {"bar": "missed, with an error in a change of 4.1% among films, against a bar of 3.5% and 19% for predicting no change", "least_change_taken_as_resolved": "7%"}, "dielectric constant κ": {"bar": "missed, with an error in a change of 37% (45% among films), against a bar of 15% and 90% for predicting no change", "least_change_taken_as_resolved": "57%"}, "Tauc gap": {"bar": "missed, with an error in a change of 23%, against a bar of 9% and 39% for predicting no change", "least_change_taken_as_resolved": "26%"}, "mean bond length": {"bar": "missed, with an error in a change of 2.7% among films, against a bar of 2% and 22% for predicting no change", "least_change_taken_as_resolved": "4%"}, "mean coordination number": {"bar": "missed, with an error in a change of 13% (15% among films), against a bar of 10% and 69% for predicting no change", "least_change_taken_as_resolved": "17%"}}}, "density_g_per_cm3": {"mean": 2.796, "standard_error": 0.053, "cells": 6}, "youngs_modulus_gpa": {"mean": 56.073, "standard_error": 3.786, "cells": 6}, "refractive_index": {"mean": 1.528, "standard_error": 0.012, "cells": 4}, "static_dielectric_constant": {"mean": 4.469, "standard_error": 0.089, "cells": 4}, "tauc_gap_ev": {"mean": 5.87, "standard_error": 0.149, "cells": 4}, "mean_coordination": {"mean": 4.01, "standard_error": 0.01, "cells": 6}, "mean_bond_length_angstrom": {"mean": 1.676, "standard_error": 0.001, "cells": 6}, "formation_energy_ev_per_atom": {"mean": -2.431, "standard_error": 0.011, "cells": 6}, "reuss_lower_bound_on_youngs_modulus_gpa": 45.514, "neighbours": {"Ge": {"O": {"number": 4.023, "median_distance_angstrom": 1.749}}, "O": {"Ge": {"number": 0.865, "median_distance_angstrom": 1.749}, "Si": {"number": 1.14, "median_distance_angstrom": 1.62}}, "Si": {"O": {"number": 4.0, "median_distance_angstrom": 1.62}}}, "spectrum": {"note": "Near and below the gap it includes the defect states that so fast a quench leaves.", "photon_energy_ev": [4.9, 5.4, 5.9, 6.4, 6.9, 7.4, 7.9, 8.4, 8.9], "epsilon_2": [0.0, 0.0, 0.009, 0.085, 0.261, 0.594, 0.811, 0.885, 0.894]}, "notes_on_the_results": {"remarks": ["HSE06's highest filled and lowest empty levels at Γ, which may be a defect's, lie 5.68, 5.74, 5.98, 6.05 eV apart in the cells. It puts the six levels on each side of the gap 1.37 eV further apart, on average, than r²SCAN does.", "Tauc's line is fitted to the cells' mean r²SCAN spectrum of independent electrons, raised by that much, where α is 30,000 to 200,000 cm⁻¹. α first reaches 10,000 cm⁻¹ at 6.30 eV and 100,000 cm⁻¹ at 7.25 eV.", "The cells' own indices are 1.554, 1.496, 1.530, 1.530, and those cells' mean density is 2.853 g/cm³."]}, "run_times": ["melt and quench on the learned potential PET-MAD-S 1.6 (with VASP's single points, to correct its pressure), 6 runs (99 to 102 atoms): 5,716 to 10,132 s each on 4 vCPUs (AMD EPYC, Intel Xeon).", "r²SCAN+rVV10 relaxation in VASP, 6 runs (99 to 102 atoms): 743 to 1,730 s each on 16 vCPUs (AMD EPYC, Intel Xeon).", "r²SCAN response to a field in VASP, 4 runs (99 to 102 atoms): 1,132 to 2,734 s each on 16 vCPUs (AMD EPYC, Intel Xeon).", "r²SCAN response to a field in VASP (again, by damped steps, as the Born charges had missed their sum rule), 2 runs (99 atoms): 1,848 to 2,620 s each on 16 vCPUs (AMD EPYC, Intel Xeon).", "r²SCAN+rVV10 force constants in VASP, 4 runs (99 to 102 atoms): 1,368 to 1,803 s each on 16 vCPUs (AMD EPYC, Intel Xeon).", "r²SCAN+rVV10 elastic constants in VASP, 6 runs (99 to 102 atoms): 1,894 to 3,106 s each on 16 vCPUs (AMD EPYC, Intel Xeon).", "HSE06 levels in VASP, 4 runs (99 to 102 atoms): 205 to 400 s each on 16 vCPUs (AMD EPYC).", "r²SCAN optical spectrum in VASP, 4 runs (99 to 102 atoms): 648 to 1,313 s each on 16 vCPUs (AMD EPYC, Intel Xeon)."]}